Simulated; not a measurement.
{"material": "LuSi on InGaP₂(001)", "family": "metallic compounds on III–V and II–VI semiconductors", "design": {"semiconductor": "InGaP2", "face": "(001)", "contact": "LuSi"}, "name": "LuSi on InGaP₂(001)", "semiconductor": "InGaP2", "semiconductor_face": "(001)", "contact": "LuSi", "contact_structure": "CrB type", "contact_space_group": "Cmcm", "spin": "none, so any magnetic order is left out", "terminating_element": null, "segregated_element": null, "method": "Periodic cells of alternating semiconductor and contact, each with two interfaces and its own orientation of the contact, which takes the strain. The learned potential PET-MAD chose each cell's endings and arrangement. Our DFT code then relaxed all but the semiconductor's middle in r²SCAN (PAW, 480 eV). A barrier joins r²SCAN's Fermi level to the bulk's HSE06 band edges through the electrostatic potential in that middle, with spin–orbit coupling in the valence edge. It and the interface energy are means of the cell's two interfaces. The interface energy is against the bulk semiconductor and the strained contact, whose strain energy is the learned potential's, at the chemical potentials given, which are in the middle of any range that is left free, and against the pure element for any added atoms. That with no reservoir has each cell at the potentials that favour it least, of those that the two crystals allow with the difference between the two mixed elements held as given. A relaxation has settled once its forces are under 0.12 eV/Å and the next step promises under 0.03 eV, or once they are under 0.35 eV/Å and two steps have gained under 0.03 eV.", "check_against_measurements": {"summary": "This method failed its comparison with measurements on such contacts. Against 47 published barriers of cleanly laid contacts on III–V crystals, nearly all pure metals and two on an antimony-covered face, it was 0.30 eV off (root mean square), and 0.19 eV too low on average. The difference between two contacts on one crystal was 0.22 eV off, which is worse than the 0.17 eV of predicting none, though the difference between two semiconductors under one metal did beat that. These compounds, the ordered alloys and interface energies are unchecked. So these values are this method's, and aren't known to be a real contact's.", "properties": {}}, "known_limit": "Where our DFT code holds a lanthanide's 4f shell in the core, it uses pslibrary's PAW files with an added f projector. That projector was set by agreement with VASP, so a repeat in VASP isn't wholly independent.", "notes": ["the 4f electrons of Lu are held in the core, as for a trivalent atom", "every interface is clean and at 0 K; the search lets the outer 3 to 4 Å of each crystal mix, which for a reactive metal can take up most or all of the contact, as that may be only 11 Å thick", "the search is short and can miss the lowest arrangement, and the barriers have no image lowering or band bending", "the k-mesh is shifted to leave out the zone's centre, so states at a band's very edge aren't sampled; a negative barrier means that the Fermi level lies in the band, and its size is rough", "VASP supplied the band edges' small steps from the k-mesh to the true extrema, and the spin–orbit shift", "the two mixed elements' chemical potentials differ as the energies of formation of InP and GaP do, or as nearly as the contact allows", "InGaP₂ is an ordered crystal, which stands for the alloy with equal parts"], "caution": "Some of these results are doubtful; see the notes after them.", "electron_barrier_eV": 0.7, "hole_barrier_eV": 1.03, "hse06_band_gap_eV": 1.73, "interface_energy_J_per_m2": -1.05, "interface_energy_with_no_reservoir_J_per_m2": 0.14, "values_are": "means over the cells", "cells_without_a_result": 0, "barrier_standard_error_eV": 0.27, "barrier_standard_error_is": "from these cells' scatter", "chemical_potentials_against_the_elements_eV": {"In": -0.35, "Ga": -0.64, "P": -0.35, "Lu": -0.87, "Si": -0.87}, "cells": [{"contact_face": "(010)", "contact_strains_percent": [6.7, -3.6], "area_angstrom2": 64.1, "formula": "Ga16In16Lu24P36Si16", "electron_barrier_eV": 0.97, "hole_barrier_eV": 0.76, "interface_energy_J_per_m2": -1.08, "rough_electron_barriers_at_the_semiconductors_upper_and_lower_faces_from_the_field_in_its_middle_eV": [0.58, 1.37], "k_mesh": [4, 4, 1], "largest_force_eV_per_angstrom": 0.106, "relaxation_settled": true, "thickest_mixed_layer_angstrom": 0.0, "contact_atoms": 40, "contact_atoms_over_3.6_angstrom_from_the_semiconductors": 24, "structure_from_the_learned_potential": {"lattice_angstrom": [[8.004, 0.0, 0.0], [0.0, 8.004, 0.0], [0.015, -0.188, 37.334]], "species": ["Si", "Si", "Si", "Si", "Lu", "Lu", "Lu", "Lu", "Lu", "Lu", "Lu", "Lu", "P", "P", "P", "P", "In", "In", "In", "In", "P", "P", "P", "P", "Ga", "Ga", "Ga", "Ga", "P", "P", "P", "P", "In", "In", "In", "In", "P", "P", "P", "P", "Ga", "Ga", "Ga", "Ga", "P", "P", "P", "P", "In", "In", "In", "In", "P", "P", "P", "P", "Ga", "Ga", "Ga", "Ga", "P", "P", "P", "P", "In", "In", "In", "In", "P", "P", "P", "P", "Ga", "Ga", "Ga", "Ga", "P", "P", "P", "P", "Lu", "Lu", "Lu", "Lu", "Lu", "Lu", "Lu", "Lu", "Si", "Si", "Si", "Si", "Si", "Si", "Si", "Si", "Lu", "Lu", "Lu", "Lu", "Lu", "Lu", "Lu", "Lu", "Si", "Si", "Si", "Si"], "cartesian_positions_angstrom": [[-0.006, 0.014, -15.16], [3.997, 0.014, -15.159], [3.996, 4.02, -15.158], [-0.005, 4.02, -15.158], [5.999, 6.018, -14.556], [1.997, 6.018, -14.556], [5.999, 2.016, -14.575], [1.997, 2.016, -14.575], [3.99, 4.013, -11.945], [-0.012, 4.013, -11.944], [3.991, 0.01, -11.94], [7.993, 0.01, -11.94], [5.99, 6.014, -11.942], [1.988, 6.014, -11.942], [5.989, 2.012, -11.974], [1.987, 2.012, -11.974], [6.006, 6.002, -9.225], [2.004, 6.002, -9.225], [6.012, 1.997, -9.335], [2.01, 1.997, -9.335], [4.001, 7.932, -9.148], [4.0, 4.077, -9.153], [-0.001, 7.931, -9.151], [-0.003, 4.077, -9.152], [0.002, 0.743, -6.878], [0.004, 3.276, -6.879], [4.005, 8.752, -6.874], [4.006, 3.28, -6.881], [6.007, 0.018, -5.747], [6.005, 3.985, -5.745], [2.001, 8.022, -5.747], [2.005, 3.985, -5.745], [6.003, 6.003, -4.164], [6.003, 2.001, -4.164], [2.001, 6.003, -4.164], [2.001, 2.001, -4.164], [8.004, 6.003, -2.616], [0.0, 2.001, -2.616], [4.002, 6.003, -2.616], [4.002, 2.001, -2.616], [0.0, 0.0, -1.308], [0.0, 4.002, -1.308], [4.002, 8.004, -1.308], [4.002, 4.002, -1.308], [6.003, 0.0, 0.0], [6.003, 4.002, 0.0], [2.001, 8.004, 0.0], [2.001, 4.002, 0.0], [6.003, 6.003, 1.549], [6.003, 2.001, 1.549], [2.001, 6.003, 1.549], [2.001, 2.001, 1.549], [8.004, 6.003, 3.098], [0.0, 2.001, 3.098], [4.002, 6.003, 3.098], [4.002, 2.001, 3.098], [0.0, 0.0, 4.406], [0.0, 4.002, 4.406], [4.002, 8.004, 4.406], [4.002, 4.002, 4.406], [6.003, -0.011, 5.674], [6.004, 4.004, 5.755], [2.001, 8.007, 5.755], [2.001, 3.99, 5.674], [6.001, 1.934, 7.247], [1.999, 5.936, 7.247], [2.0, 2.062, 7.277], [6.002, 6.064, 7.277], [7.987, 1.995, 8.858], [3.985, 5.997, 8.857], [4.017, 1.993, 8.859], [0.015, 5.995, 8.858], [0.705, -0.006, 9.979], [4.708, 3.996, 9.979], [7.289, 3.996, 9.981], [3.287, -0.006, 9.98], [7.953, 7.831, 12.265], [3.951, 3.829, 12.265], [0.054, 3.828, 12.266], [4.056, 7.83, 12.266], [2.002, 1.789, 12.575], [6.005, 5.791, 12.575], [2.004, 5.849, 12.602], [6.006, 1.847, 12.602], [0.012, 7.835, 14.926], [4.014, 3.833, 14.926], [7.999, 3.833, 14.927], [3.997, 7.835, 14.927], [6.006, 5.838, 15.487], [2.004, 1.836, 15.488], [6.006, 1.829, 15.489], [2.004, 5.831, 15.488], [4.007, 1.83, 17.08], [4.012, 5.831, 17.08], [8.014, 1.829, 17.08], [8.009, 5.832, 17.08], [2.011, 7.831, 17.756], [2.011, 3.832, 17.754], [6.013, 7.834, 17.754], [6.013, 3.829, 17.756], [4.006, 1.83, 19.932], [4.007, 5.831, 19.932], [8.009, 1.83, 19.932], [8.008, 5.831, 19.932], [2.006, 7.83, 20.619], [2.006, 3.834, 20.619], [6.008, 7.831, 20.618], [6.008, 3.834, 20.619]]}, "structure_relaxed_in_r2scan": {"lattice_angstrom": [[8.004, 0.0, 0.0], [0.0, 8.004, 0.0], [0.011, -0.179, 37.465]], "species": ["Si", "Si", "Si", "Si", "Lu", "Lu", "Lu", "Lu", "Lu", "Lu", "Lu", "Lu", "P", "P", "P", "P", "In", "In", "In", "In", "P", "P", "P", "P", "Ga", "Ga", "Ga", "Ga", "P", "P", "P", "P", "In", "In", "In", "In", "P", "P", "P", "P", "Ga", "Ga", "Ga", "Ga", "P", "P", "P", "P", "In", "In", "In", "In", "P", "P", "P", "P", "Ga", "Ga", "Ga", "Ga", "P", "P", "P", "P", "In", "In", "In", "In", "P", "P", "P", "P", "Ga", "Ga", "Ga", "Ga", "P", "P", "P", "P", "Lu", "Lu", "Lu", "Lu", "Lu", "Lu", "Lu", "Lu", "Si", "Si", "Si", "Si", "Si", "Si", "Si", "Si", "Lu", "Lu", "Lu", "Lu", "Lu", "Lu", "Lu", "Lu", "Si", "Si", "Si", "Si"], "cartesian_positions_angstrom": [[-0.001, 0.003, -15.137], [4.0, 0.003, -15.136], [4.001, 4.014, -15.136], [-0.002, 4.014, -15.136], [6.001, 6.012, -14.616], [1.999, 6.01, -14.616], [6.001, 2.008, -14.648], [1.998, 2.01, -14.648], [4.0, 4.013, -11.98], [-0.0, 4.013, -11.979], [4.002, 0.002, -11.979], [8.002, 0.002, -11.978], [6.003, 6.008, -11.962], [2.001, 6.01, -11.962], [6.003, 2.008, -12.023], [2.001, 2.006, -12.023], [6.002, 6.006, -9.228], [2.0, 6.006, -9.228], [6.001, 2.005, -9.384], [1.999, 2.005, -9.384], [4.003, 7.974, -9.168], [4.002, 4.038, -9.167], [0.001, 7.974, -9.167], [0.0, 4.038, -9.167], [-0.001, 0.746, -6.845], [-0.0, 3.26, -6.845], [4.002, 8.75, -6.845], [4.002, 3.26, -6.845], [6.003, -0.0, -5.743], [6.003, 4.004, -5.742], [2.001, 8.004, -5.743], [2.001, 4.004, -5.742], [6.003, 6.003, -4.164], [6.003, 2.001, -4.164], [2.001, 6.003, -4.164], [2.001, 2.001, -4.164], [8.004, 6.003, -2.616], [0.0, 2.001, -2.616], [4.002, 6.003, -2.616], [4.002, 2.001, -2.616], [0.0, 0.0, -1.308], [0.0, 4.002, -1.308], [4.002, 8.004, -1.308], [4.002, 4.002, -1.308], [6.003, 0.0, 0.0], [6.003, 4.002, 0.0], [2.001, 8.004, 0.0], [2.001, 4.002, 0.0], [6.003, 6.003, 1.549], [6.003, 2.001, 1.549], [2.001, 6.003, 1.549], [2.001, 2.001, 1.549], [8.004, 6.003, 3.098], [0.0, 2.001, 3.098], [4.002, 6.003, 3.098], [4.002, 2.001, 3.098], [0.0, 0.0, 4.406], [0.0, 4.002, 4.406], [4.002, 8.004, 4.406], [4.002, 4.002, 4.406], [6.003, -0.008, 5.674], [6.003, 4.01, 5.764], [2.001, 8.013, 5.764], [2.001, 3.994, 5.674], [6.002, 1.933, 7.248], [2.0, 5.935, 7.248], [2.0, 2.074, 7.283], [6.002, 6.076, 7.282], [7.984, 2.003, 8.844], [3.982, 6.005, 8.843], [4.02, 2.003, 8.844], [0.018, 6.005, 8.843], [0.696, 0.003, 9.988], [4.698, 4.006, 9.988], [7.306, 4.005, 9.988], [3.304, 0.003, 9.988], [7.964, 7.808, 12.248], [3.962, 3.807, 12.248], [0.045, 3.807, 12.247], [4.047, 7.809, 12.247], [2.004, 1.787, 12.584], [6.006, 5.789, 12.583], [2.004, 5.828, 12.607], [6.006, 1.826, 12.608], [-0.0, 7.84, 14.94], [4.002, 3.838, 14.94], [8.007, 3.838, 14.939], [4.005, 7.841, 14.939], [6.005, 5.832, 15.426], [2.003, 1.83, 15.425], [6.005, 1.831, 15.433], [2.003, 5.833, 15.434], [4.009, 1.829, 17.184], [4.0, 5.831, 17.184], [8.002, 1.829, 17.184], [8.011, 5.831, 17.184], [2.003, 7.835, 17.766], [2.003, 3.827, 17.767], [6.005, 7.828, 17.767], [6.005, 3.834, 17.766], [4.008, 1.831, 20.011], [4.006, 5.832, 20.015], [8.008, 1.831, 20.011], [8.011, 5.832, 20.015], [2.005, 7.831, 20.624], [2.006, 3.835, 20.624], [6.008, 7.829, 20.624], [6.008, 3.836, 20.624]]}}, {"contact_face": "(010)", "contact_strains_percent": [6.7, -3.6], "area_angstrom2": 80.1, "formula": "Ga20In20Lu33P46Si20", "electron_barrier_eV": 0.43, "hole_barrier_eV": 1.3, "interface_energy_J_per_m2": -1.03, "rough_electron_barriers_at_the_semiconductors_upper_and_lower_faces_from_the_field_in_its_middle_eV": [0.2, 0.67], "k_mesh": [4, 4, 1], "largest_force_eV_per_angstrom": 0.093, "relaxation_settled": true, "thickest_mixed_layer_angstrom": 2.6, "contact_atoms": 53, "contact_atoms_over_3.6_angstrom_from_the_semiconductors": 30, "structure_from_the_learned_potential": {"lattice_angstrom": [[4.002, 8.004, 0.0], [-8.004, 4.002, 0.0], [-0.187, 0.58, 38.483]], "species": ["Si", "Si", "Si", "Si", "Si", "Lu", "Lu", "Lu", "Lu", "Lu", "Lu", "Lu", "Lu", "Lu", "Lu", "P", "P", "P", "P", "P", "P", "Lu", "In", "In", "In", "In", "In", "P", "P", "P", "P", "P", "Ga", "Ga", "Ga", "Ga", "Ga", "P", "P", "P", "P", "P", "In", "In", "In", "In", "In", "P", "P", "P", "P", "P", "Ga", "Ga", "Ga", "Ga", "Ga", "P", "P", "P", "P", "P", "In", "In", "In", "In", "In", "P", "P", "P", "P", "P", "Ga", "Ga", "Ga", "Ga", "Ga", "P", "P", "P", "P", "P", "In", "In", "In", "In", "In", "P", "P", "P", "P", "P", "Lu", "Ga", "Ga", "Ga", "Ga", "Lu", "Ga", "P", "P", "P", "P", "P", "Lu", "Lu", "Lu", "Lu", "Lu", "Lu", "Lu", "Lu", "Lu", "Lu", "Si", "Si", "Si", "Si", "Si", "Si", "Si", "Si", "Si", "Si", "Lu", "Lu", "Lu", "Lu", "Lu", "Lu", "Lu", "Lu", "Lu", "Lu", "Si", "Si", "Si", "Si", "Si"], "cartesian_positions_angstrom": [[1.113, 2.836, -15.91], [-4.49, 3.617, -15.908], [-3.699, 9.216, -15.874], [-1.258, 6.033, -15.87], [1.891, 8.412, -15.859], [-7.31, 4.011, -15.338], [-4.077, 6.409, -15.336], [-1.694, 3.228, -15.312], [-0.879, 8.841, -15.251], [1.512, 5.614, -15.189], [1.269, 2.679, -13.02], [-3.653, 9.208, -12.938], [-1.35, 6.094, -12.929], [1.904, 8.397, -12.861], [-4.595, 3.637, -12.814], [-7.41, 3.954, -12.732], [-4.054, 6.433, -12.722], [-1.448, 3.202, -12.694], [-0.876, 8.904, -12.563], [1.437, 5.488, -12.347], [-2.581, 3.836, -10.916], [-0.026, 4.016, -10.23], [-5.855, 5.743, -10.158], [-2.093, 6.565, -10.0], [2.048, 6.68, -9.949], [-1.829, 10.686, -9.942], [-2.125, 1.529, -9.676], [-3.936, 10.038, -8.519], [0.025, 5.98, -8.369], [0.054, 2.015, -8.354], [-4.005, 6.021, -8.379], [-0.089, 9.959, -8.209], [-3.958, 4.033, -7.017], [-4.03, 8.021, -7.111], [0.028, -0.038, -7.05], [0.038, 3.992, -6.959], [-0.049, 7.984, -6.936], [-5.99, 4.01, -5.73], [2.038, 4.015, -5.721], [2.015, 7.992, -5.736], [-1.976, 4.008, -5.71], [-2.065, 7.99, -5.719], [-2.001, 10.005, -4.164], [-6.003, 6.003, -4.164], [2.001, 6.003, -4.164], [-2.001, 2.001, -4.164], [-2.001, 6.003, -4.164], [0.0, 10.005, -2.616], [-4.002, 6.003, -2.616], [-4.002, 10.005, -2.616], [0.0, 2.001, -2.616], [0.0, 6.003, -2.616], [-4.002, 4.002, -1.308], [-4.002, 8.004, -1.308], [0.0, 0.0, -1.308], [0.0, 4.002, -1.308], [0.0, 8.004, -1.308], [-6.003, 4.002, 0.0], [2.001, 4.002, 0.0], [2.001, 8.004, 0.0], [-2.001, 4.002, 0.0], [-2.001, 8.004, 0.0], [-2.001, 10.005, 1.549], [-6.003, 6.003, 1.549], [2.001, 6.003, 1.549], [-2.001, 2.001, 1.549], [-2.001, 6.003, 1.549], [0.0, 10.005, 3.098], [-4.002, 6.003, 3.098], [-4.002, 10.005, 3.098], [0.0, 2.001, 3.098], [0.0, 6.003, 3.098], [-4.002, 4.002, 4.406], [-4.002, 8.004, 4.406], [0.0, 0.0, 4.406], [0.0, 4.002, 4.406], [0.0, 8.004, 4.406], [-6.023, 3.931, 5.709], [1.986, 4.021, 5.749], [2.0, 7.989, 5.744], [-1.977, 4.107, 5.682], [-1.985, 8.014, 5.754], [-6.101, 5.951, 7.161], [-2.093, 2.105, 7.113], [1.944, 6.0, 7.338], [-1.848, 6.05, 7.341], [-2.026, 9.988, 7.342], [-4.004, 5.694, 8.695], [-0.144, 2.095, 8.83], [-4.041, 9.739, 8.9], [0.061, 9.95, 8.884], [0.057, 6.133, 9.191], [1.854, 8.393, 10.096], [-3.772, 7.666, 10.165], [-3.31, 3.857, 10.206], [-0.571, 4.03, 10.25], [-1.257, 7.89, 10.503], [-6.024, 5.742, 10.456], [-3.398, 11.106, 10.692], [0.899, 3.328, 12.477], [-4.666, 4.29, 12.474], [1.704, 8.972, 12.666], [-3.862, 9.795, 12.714], [-1.426, 6.553, 12.758], [-1.042, 9.404, 12.956], [-1.891, 3.796, 12.951], [1.303, 6.179, 13.02], [-4.188, 7.068, 13.005], [-7.581, 4.538, 13.114], [-4.673, 4.217, 15.256], [0.926, 3.385, 15.262], [1.726, 8.998, 15.329], [-1.466, 6.602, 15.365], [-3.864, 9.809, 15.355], [-1.059, 9.421, 15.919], [-1.874, 3.793, 15.899], [1.336, 6.191, 15.919], [-4.281, 7.008, 15.918], [-7.465, 4.606, 15.936], [-5.867, 5.809, 17.471], [-0.259, 4.987, 17.479], [-2.668, 8.209, 17.517], [2.93, 7.406, 17.513], [-3.474, 2.61, 17.471], [-5.473, 8.605, 18.171], [0.134, 7.802, 18.178], [-2.265, 11.011, 18.171], [-0.669, 2.202, 18.16], [-3.073, 5.399, 18.158], [-5.875, 5.805, 20.334], [-0.266, 5.009, 20.347], [-2.664, 8.199, 20.362], [2.921, 7.403, 20.366], [-3.476, 2.585, 20.343], [-5.478, 8.621, 21.034], [0.138, 7.796, 21.063], [-2.261, 10.999, 21.026], [-0.678, 2.211, 21.009], [-3.073, 5.387, 21.007]]}, "structure_relaxed_in_r2scan": {"lattice_angstrom": [[4.002, 8.004, 0.0], [-8.004, 4.002, 0.0], [-0.183, 0.577, 38.552]], "species": ["Si", "Si", "Si", "Si", "Si", "Lu", "Lu", "Lu", "Lu", "Lu", "Lu", "Lu", "Lu", "Lu", "Lu", "P", "P", "P", "P", "P", "P", "Lu", "In", "In", "In", "In", "In", "P", "P", "P", "P", "P", "Ga", "Ga", "Ga", "Ga", "Ga", "P", "P", "P", "P", "P", "In", "In", "In", "In", "In", "P", "P", "P", "P", "P", "Ga", "Ga", "Ga", "Ga", "Ga", "P", "P", "P", "P", "P", "In", "In", "In", "In", "In", "P", "P", "P", "P", "P", "Ga", "Ga", "Ga", "Ga", "Ga", "P", "P", "P", "P", "P", "In", "In", "In", "In", "In", "P", "P", "P", "P", "P", "Lu", "Ga", "Ga", "Ga", "Ga", "Lu", "Ga", "P", "P", "P", "P", "P", "Lu", "Lu", "Lu", "Lu", "Lu", "Lu", "Lu", "Lu", "Lu", "Lu", "Si", "Si", "Si", "Si", "Si", "Si", "Si", "Si", "Si", "Si", "Lu", "Lu", "Lu", "Lu", "Lu", "Lu", "Lu", "Lu", "Lu", "Lu", "Si", "Si", "Si", "Si", "Si"], "cartesian_positions_angstrom": [[1.133, 2.851, -15.87], [-4.493, 3.625, -15.875], [-3.683, 9.239, -15.837], [-1.254, 6.037, -15.855], [1.915, 8.434, -15.849], [-7.295, 4.029, -15.321], [-4.069, 6.419, -15.341], [-1.687, 3.246, -15.331], [-0.88, 8.847, -15.267], [1.536, 5.645, -15.209], [1.289, 2.692, -12.996], [-3.647, 9.204, -12.922], [-1.336, 6.097, -12.923], [1.924, 8.405, -12.85], [-4.578, 3.658, -12.8], [-7.391, 3.942, -12.684], [-4.022, 6.432, -12.699], [-1.434, 3.209, -12.712], [-0.83, 8.892, -12.57], [1.453, 5.517, -12.334], [-2.579, 3.806, -10.915], [-0.022, 4.02, -10.251], [-5.9, 5.749, -10.174], [-2.119, 6.529, -9.999], [2.033, 6.672, -9.972], [-1.878, 10.724, -9.983], [-2.136, 1.525, -9.664], [-3.952, 10.027, -8.518], [0.016, 5.967, -8.35], [0.042, 2.029, -8.33], [-4.037, 6.02, -8.376], [-0.122, 9.959, -8.22], [-3.965, 4.025, -7.04], [-4.035, 8.022, -7.122], [0.028, -0.041, -7.058], [0.029, 3.996, -6.954], [-0.054, 7.979, -6.955], [-5.993, 4.008, -5.723], [2.036, 4.009, -5.705], [2.009, 7.992, -5.728], [-1.988, 4.01, -5.702], [-2.067, 7.991, -5.71], [-2.001, 10.005, -4.164], [-6.003, 6.003, -4.164], [2.001, 6.003, -4.164], [-2.001, 2.001, -4.164], [-2.001, 6.003, -4.164], [0.0, 10.005, -2.616], [-4.002, 6.003, -2.616], [-4.002, 10.005, -2.616], [0.0, 2.001, -2.616], [0.0, 6.003, -2.616], [-4.002, 4.002, -1.308], [-4.002, 8.004, -1.308], [0.0, 0.0, -1.308], [0.0, 4.002, -1.308], [0.0, 8.004, -1.308], [-6.003, 4.002, 0.0], [2.001, 4.002, 0.0], [2.001, 8.004, 0.0], [-2.001, 4.002, 0.0], [-2.001, 8.004, 0.0], [-2.001, 10.005, 1.549], [-6.003, 6.003, 1.549], [2.001, 6.003, 1.549], [-2.001, 2.001, 1.549], [-2.001, 6.003, 1.549], [0.0, 10.005, 3.098], [-4.002, 6.003, 3.098], [-4.002, 10.005, 3.098], [0.0, 2.001, 3.098], [0.0, 6.003, 3.098], [-4.002, 4.002, 4.406], [-4.002, 8.004, 4.406], [0.0, 0.0, 4.406], [0.0, 4.002, 4.406], [0.0, 8.004, 4.406], [-6.024, 3.929, 5.706], [1.991, 4.029, 5.739], [2.001, 7.993, 5.739], [-1.98, 4.105, 5.663], [-1.985, 8.019, 5.746], [-6.083, 5.954, 7.17], [-2.1, 2.112, 7.129], [1.96, 5.999, 7.359], [-1.861, 6.041, 7.332], [-2.02, 9.989, 7.368], [-3.992, 5.705, 8.708], [-0.128, 2.111, 8.802], [-4.03, 9.74, 8.914], [0.051, 9.969, 8.872], [0.027, 6.117, 9.14], [1.85, 8.388, 10.08], [-3.777, 7.677, 10.165], [-3.347, 3.858, 10.218], [-0.557, 4.034, 10.266], [-1.256, 7.784, 10.53], [-6.051, 5.749, 10.468], [-3.527, 11.122, 10.719], [0.92, 3.302, 12.481], [-4.641, 4.296, 12.422], [1.69, 8.974, 12.655], [-3.858, 9.782, 12.707], [-1.426, 6.536, 12.726], [-1.073, 9.416, 12.908], [-1.879, 3.799, 12.906], [1.321, 6.171, 12.972], [-4.164, 7.058, 12.992], [-7.582, 4.534, 13.102], [-4.66, 4.211, 15.231], [0.93, 3.404, 15.242], [1.724, 9.004, 15.319], [-1.446, 6.621, 15.332], [-3.862, 9.829, 15.349], [-1.056, 9.43, 15.871], [-1.865, 3.797, 15.845], [1.34, 6.184, 15.887], [-4.269, 7.021, 15.888], [-7.464, 4.614, 15.926], [-5.871, 5.805, 17.499], [-0.248, 4.992, 17.502], [-2.68, 8.202, 17.551], [2.941, 7.425, 17.568], [-3.474, 2.616, 17.494], [-5.467, 8.613, 18.178], [0.134, 7.805, 18.181], [-2.27, 11.0, 18.173], [-0.664, 2.214, 18.169], [-3.058, 5.406, 18.152], [-5.873, 5.803, 20.379], [-0.261, 5.01, 20.393], [-2.664, 8.21, 20.416], [2.936, 7.397, 20.421], [-3.468, 2.6, 20.385], [-5.496, 8.601, 21.045], [0.151, 7.8, 21.065], [-2.261, 11.0, 21.038], [-0.664, 2.211, 21.027], [-3.071, 5.398, 21.02]]}}], "notes_on_the_results": {"notes": ["in cells 1 and 2 the two interfaces together are rich in the semiconductor's anions, as the search could choose among a face's endings and add atoms; a real contact with fewer to draw on could have another barrier", "in 1 of its 2 cells the two crystals have mixed, so the interface isn't abrupt: the barrier there is that of the mixed layer found, and not of the contact's own crystal and face, and the interface energy includes the heat of that reaction, as far as this thin cell and short search let it go", "the search could add or remove atoms at the chemical potentials given, as if from a reservoir, and the interface energy includes what that gained; had the two crystals been their only source, with pure elements left over or the alloy's proportions shifted, the same cells would give 0.14 J/m², or less if those elements reacted in turn", "along (001) this ordered alloy is a stack of pure planes, and the search tried only three of each face's four endings, so which parent compound's layer meets the contact, and a surplus of up to a plane, may come from that limit or from only a slight preference"]}, "run_times": ["structure search with the learned potential PET-MAD, 7 runs (108 to 172 atoms): 367 to 723 s each on 16 vCPUs (AMD EPYC, Intel Xeon).", "r²SCAN relaxation in our DFT code, 2 runs (108 to 139 atoms): 255 to 321 s each on 16 vCPUs (AMD EPYC).", "r²SCAN single point in our DFT code, 2 runs (108 to 139 atoms): 311 to 862 s each on 16 vCPUs (AMD EPYC)."]}